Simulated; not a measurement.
{"film": "hydrogenated amorphous silicon carbonitride (SiCN:H) with 21% H", "guest": "Co", "charge": "0", "method": "Plane-wave PAW DFT in our DFT code, at Γ, in fixed periodic cells with one added atom of the guest. Many starts were proposed by a learned potential, and r²SCAN found every structure here, with a cutoff of 330 eV, coarse grids and a held total spin. Energies are single points at those structures, with a free spin and the program's search for lower electronic states, in r²SCAN, r²SCAN+rVV10 and PBEsol at 570 eV, and in HSE06 and DD-PBE0 at 510 eV. (The cutoffs are smooth, and the program's warnings quote their upper ends, 10% higher.) Another method may prefer another site, spin or path than r²SCAN's. DD-PBE0 is PBE0 with 1/ε∞ of exact exchange, here 0.23. A full shell with a wide gap was tested for a magnetic state only in r²SCAN. There is no spin–orbit coupling, and no thermal or zero-point term. A cell's highest filled and lowest empty Kohn–Sham levels are given where they lie at the guest, shifted for its images, which can put them outside the gap.", "cells": "The film is modelled by 5 periodic cells, with no surface, which were chosen from 12 for a low energy and a wide gap. Each was built from chosen groups, with no dangling bond, by Wooten, Winer and Weaire's bond switching on our own rough springs, at a chosen 2.35 g/cm³, so its chemistry is assumed, and a deposited film has more defects. The learned potential PET-MAD-S 1.6 then relaxed each, with or without a brief anneal, and kept whichever of 60 or more local disturbances lowered it, and r²SCAN+rVV10 relaxed it to zero stress. This record uses 2 of them. Once relaxed, the first has one twofold N.", "check_against_measurements": "This film and charge haven't been checked. In the method's main check, which it missed, singly charged ions' barriers in SiO₂ and As₂Se₃ were about a quarter too low. Six looser comparisons were from 56% too low to 31% too high, and four disputed or doubtful measurements were missed by factors of 2 to 9.", "known_errors": "Cells' barriers scatter by a median 21% of their mean. A missed chain leaves a barrier too high, and a missed site too low. Searched twice as hard from another seed, 11 barriers under 2.8 eV moved by a mean of 7% (37% at worst). Higher ones are usually too high: 11 moved by a mean of 12% (39% at worst), mostly downwards. The RPA, at r²SCAN's structures, differed from 113 full shells' barriers by a mean of 4%, and VASP's r²SCAN from 14 barriers by 1%. In cells four times as large, 9 barriers at charge +1 moved by a mean of 1.4%, and 3 other saddles weren't found again. Real films have rarer and deeper traps, and other defects, than a few small cells do.", "film_alone": {"atoms_in_a_cell": {"Si": 46, "N": 32, "C": 26, "H": 28}, "density_g_per_cm3": 2.51, "r²SCAN_permittivity_at_Γ_as_a_median_of_three_cells": {"static": 7.48, "optical": 4.29}, "gap_at_Γ_eV": {"r²SCAN": 3.16, "r²SCAN+rVV10": 3.14, "PBEsol": 2.68, "HSE06": 3.91, "DD-PBE0": 4.5}, "flaws_summed_over_these_cells": {"N with 2 bonds": 1, "C with 5 bonds": 1, "Si with 5 bonds": 1, "N with 4 bonds": 1}}, "definitions": "A cell's barrier is the highest top on the lowest chain of hops found that takes the guest from its lowest site to a site at least 10 Å away, and counts from the lowest site. The search, in r²SCAN, pulled the guest from the low sites in many directions, ran elastic bands between some of them, converged the saddles that mattered, and relaxed to both sides of each. The other methods were run only at the first site and r²SCAN's one or two highest tops, so they can miss their own highest. It's that atom's own barrier, with no field and no other defect. The charge is the whole cell's, and the barrier has no correction for its images. The film's strain energy is that of its atoms as they stand, with the guest taken away, over the untouched film. Its lasting change compares the last site with the first, each emptied and relaxed. Two of the film's atoms count as bonded up to 0.33 Å over their covalent radii's sum, unless both are Si, Ge, B or P and they share two or more N, O or C neighbours. A bond is listed as broken or made only if their distance also changes by over 0.5 Å, and a metal's contacts with metals, Si or Ge aren't listed.", "this_charge's_mean_energy_over_the_stablest_at_mid-gap_eV": {"r²SCAN": 0.0, "HSE06": 0.0}, "mean_barrier_eV": {"r²SCAN": 2.52, "r²SCAN+rVV10": 2.52, "PBEsol": 2.9, "HSE06": 2.31, "DD-PBE0": 2.33}, "methods_spread_percent_of_r²SCAN's": 23, "methods_agree_on_the_cells'_order": true, "rates": {"about": "log₁₀ of the rate a second of such a move, from each method's mean barrier, with an assumed prefactor of 10¹³ a second, no field, and the film and the charge unchanged. An error of 0.2 eV is 1.5 powers of ten at 400 °C.", "100 °C": {"r²SCAN": -21.0, "r²SCAN+rVV10": -21.0, "PBEsol": -26.2, "HSE06": -18.2, "DD-PBE0": -18.5, "r²SCAN's_slowest_and_fastest_cells": [-26.2, -15.9]}, "400 °C": {"r²SCAN": -5.9, "r²SCAN+rVV10": -5.9, "PBEsol": -8.7, "HSE06": -4.3, "DD-PBE0": -4.4, "r²SCAN's_slowest_and_fastest_cells": [-8.7, -3.0]}}, "by_cell": {"cell 1": {"search": "7 paths that a learned potential proposed, 533 pulls (128 of them drawing together atoms of the film that had lost a bond) and 13 bands met 298 sites and 74 converged saddles, in 22,228 force calls, of which the last 4,368 gained little or nothing.", "barrier_eV": {"r²SCAN": 2.14, "r²SCAN+rVV10": 2.16, "PBEsol": 2.35, "HSE06": 2.12, "DD-PBE0": 2.11}, "r²SCAN": {"lowest_site": {"film's_bonds_changed": {"broken": {"Si–N": 1, "Si–H": 1, "Si–C": 2}, "made": {"Si–N": 2, "Si–H": 1}}, "neighbours_Å": "H 1.71, N 1.96, N 2.03, Si 2.10, N 2.17, Si 2.48", "guest's_Bader_charge_e": 0.2, "cell's_moment_μB": 1.0, "guest's_Hirshfeld_moment_μB": 1.07, "highest_filled_level": {"over_the_film's_valence_edge_eV": 0.48, "share_on_the_guest": 0.57}, "lowest_empty_level": {"over_the_film's_valence_edge_eV": 2.44, "share_on_the_guest": 0.61}, "film's_strain_energy_eV": -1.33, "atoms_within_3.6_Å_of_the_guest_xyz": "H 1.53 -0.24 0.71; N 0.52 1.00 -1.61; N -0.31 -1.90 0.62; Si -1.23 0.95 -1.42; N -0.66 0.43 2.02; C 2.09 -0.83 -0.05; Si 1.31 -0.69 -1.98; Si 0.76 1.64 1.93; H -1.13 -2.39 0.27; Si -0.48 -1.30 2.35; N 0.38 2.66 0.47; Si 1.28 -2.46 -0.07; Si 1.24 2.49 -1.04; H -3.22 -0.08 0.29; N -1.70 0.20 -2.79; Si -2.32 1.18 2.08; N -2.23 2.31 -1.04; N 1.29 -2.63 -1.79; Si -1.31 3.18 0.19; C 2.57 0.95 2.16; N 1.18 -1.57 3.01; H -1.11 -2.50 -2.34"}, "highest_top": {"distance_from_the_lowest_site_Å": 10.2, "film's_bonds_changed_since_then": "none", "neighbours_Å": "H 1.59, C 2.08, Si 2.20, C 2.36, Si 2.50, N 2.57", "guest's_Bader_charge_e": 0.21, "cell's_moment_μB": 1.0, "guest's_Hirshfeld_moment_μB": 1.12, "highest_filled_level": {"over_the_film's_valence_edge_eV": 1.26, "share_on_the_guest": 0.72}, "film's_strain_energy_eV": -1.78, "atoms_within_3.6_Å_of_the_guest_xyz": "H 1.46 -0.41 -0.49; C -0.39 -1.32 -1.56; H 0.61 -0.99 -1.81; Si -1.53 0.26 -1.56; Si 1.73 1.03 -1.04; C 0.84 2.19 0.23; Si -0.19 -2.49 -0.10; N 0.63 -1.96 1.53; N -1.98 1.79 -0.37; Si 1.50 1.51 1.80; N 2.44 0.10 1.61; Si -0.99 2.67 0.72; N -1.69 -2.50 0.71; N 1.32 1.26 -2.67; N -2.93 -0.70 -1.20; N -1.66 -0.65 2.72; Si 1.58 -0.95 2.69; H 0.53 1.87 -2.79; H 1.32 3.18 0.16; Si -0.86 -2.36 2.36; C 0.79 0.58 3.31; N -1.34 2.19 2.39; Si 3.48 -0.63 0.54"}, "hops": [{"top_eV": 1.18, "neighbours_at_the_top_Å": "N 1.97, Si 2.12, N 2.19, Si 2.27, N 2.35", "next_site_eV": 0.3, "neighbours_there_Å": "N 1.96, N 2.00, H 2.04, Si 2.15, Si 2.78", "guest_moves_Å": 2.0, "film's_largest_move_Å": 0.6, "lesser_sites_passed": 2}, {"top_eV": 1.44, "neighbours_at_the_top_Å": "H 1.97, N 2.01, C 2.03, N 2.21, Si 2.50, N 2.52, Si 2.67", "next_site_eV": 1.09, "neighbours_there_Å": "H 1.88, H 1.94, N 2.02, Si 2.19", "guest_moves_Å": 0.4, "film's_largest_move_Å": 2.2, "lesser_sites_passed": 5}, {"top_eV": 1.63, "neighbours_at_the_top_Å": "N 2.06, Si 2.32, N 2.36, Si 2.77", "next_site_eV": 1.22, "neighbours_there_Å": "N 2.02, Si 2.18, N 2.27, N 2.33, N 2.33, Si 2.54", "guest_moves_Å": 2.1, "film's_largest_move_Å": 1.3, "lesser_sites_passed": 2}, {"top_eV": 1.81, "top_is": "the highest point of a pull or a band, as no saddle converged", "neighbours_at_the_top_Å": "N 1.82, H 1.90, H 2.06, N 2.16, Si 2.44", "next_site_eV": 0.87, "neighbours_there_Å": "N 1.81, H 1.88, N 2.09, Si 2.21", "guest_moves_Å": 2.6, "film's_largest_move_Å": 1.3, "lesser_sites_passed": 1}, {"top_eV": 2.14, "neighbours_at_the_top_Å": "H 1.88, N 2.04, H 2.10, Si 2.17", "next_site_eV": 0.77, "neighbours_there_Å": "H 1.61, H 1.81, N 1.94, Si 2.14, N 2.38", "guest_moves_Å": 3.4, "film's_largest_move_Å": 0.6, "lesser_sites_passed": 5}, {"top_eV": 2.14, "neighbours_at_the_top_Å": "H 1.59, C 2.08, Si 2.20, C 2.36, Si 2.50, N 2.57", "next_site_eV": 0.64, "neighbours_there_Å": "H 1.59, N 1.91, C 1.95, Si 2.24, Si 2.30", "guest_moves_Å": 4.1, "film's_largest_move_Å": 0.8, "lesser_sites_passed": 2}], "film's_bonds_changed_at_the_end": {"broken": {"Si–N": 1, "Si–C": 1}}, "lasting_change_in_the_film_eV": 0.0}}, "cell 2": {"search": "12 paths that a learned potential proposed, 832 pulls (161 of them drawing together atoms of the film that had lost a bond) and 14 bands met 301 sites and 84 converged saddles, in 31,845 force calls, of which the last 7,265 gained little or nothing.", "barrier_eV": {"r²SCAN": 2.9, "r²SCAN+rVV10": 2.88, "PBEsol": 3.45, "HSE06": 2.5, "DD-PBE0": 2.55}, "r²SCAN": {"lowest_site": {"film's_bonds_changed": {"broken": {"Si–N": 2, "Si–C": 1}}, "neighbours_Å": "N 2.04, N 2.15, H 2.17, Si 2.21, C 2.25, Si 2.34", "guest's_Bader_charge_e": 0.29, "cell's_moment_μB": 1.0, "guest's_Hirshfeld_moment_μB": 1.27, "highest_filled_level": {"over_the_film's_valence_edge_eV": 0.6, "share_on_the_guest": 0.43}, "lowest_empty_level": {"over_the_film's_valence_edge_eV": 1.89, "share_on_the_guest": 0.26}, "film's_strain_energy_eV": 1.62, "atoms_within_3.6_Å_of_the_guest_xyz": "N -1.08 -0.28 -1.72; N 0.22 -2.14 -0.03; H -0.59 1.99 -0.62; Si -1.03 -0.44 1.91; C 1.75 -0.24 1.40; Si 2.30 0.36 -0.19; Si -0.80 1.38 -1.99; Si 1.06 -1.96 1.53; N 2.33 -0.92 -1.35; N -2.36 -1.45 1.15; Si -1.52 -2.64 0.14; N 0.89 1.30 -2.63; Si 1.41 -2.43 -1.27; H -1.88 2.27 1.28; Si 1.54 -0.38 -2.81; H 0.39 1.43 2.96; Si -1.16 -1.79 -2.57; C -0.17 -1.84 2.81; H -2.95 1.66 0.03"}, "highest_top": {"distance_from_the_lowest_site_Å": 7.0, "film's_bonds_changed_since_then": {"made": {"Si–N": 1}}, "neighbours_Å": "H 1.63, N 2.01, Si 2.88", "guest's_Bader_charge_e": 0.66, "cell's_moment_μB": 3.0, "guest's_Hirshfeld_moment_μB": 1.9, "lowest_empty_level": {"over_the_film's_valence_edge_eV": 1.87, "share_on_the_guest": 0.68}, "film's_strain_energy_eV": 2.12, "atoms_within_3.6_Å_of_the_guest_xyz": "H -0.95 -0.09 1.32; N 0.45 -0.40 -1.91; Si -0.64 -1.73 1.47; H -0.40 -0.92 -2.14; H 1.29 1.61 1.47; H -1.17 1.71 -1.71; Si 2.56 -0.68 1.13; N -0.25 2.05 -2.02; N -0.61 -2.89 0.22; C 1.20 -2.01 1.88; C 2.33 1.26 1.60; H 0.69 -2.93 -0.91; Si 1.78 -1.54 -2.14; C 2.93 -0.97 -0.78; Si 0.52 0.95 -3.12; H 2.49 2.24 -0.81"}, "hops": [{"top_eV": 1.18, "top_is": "the highest point of a pull or a band, as no saddle converged", "neighbours_at_the_top_Å": "H 1.58, N 2.00, Si 2.25, N 2.40", "next_site_eV": 0.83, "neighbours_there_Å": "H 1.63, N 2.06, N 2.07, Si 2.19", "guest_moves_Å": 1.5, "film's_largest_move_Å": 0.6}, {"top_eV": 2.71, "neighbours_at_the_top_Å": "H 1.63, N 1.93, H 1.94", "next_site_eV": 1.28, "neighbours_there_Å": "H 1.74, C 1.89, N 1.95, Si 2.41", "guest_moves_Å": 3.9, "film's_largest_move_Å": 0.2, "lesser_sites_passed": 1}, {"top_eV": 1.83, "neighbours_at_the_top_Å": "H 1.65, C 1.93, N 2.37, Si 2.47", "next_site_eV": 1.67, "neighbours_there_Å": "H 1.62, C 1.95, N 2.24, Si 2.45, Si 2.59", "guest_moves_Å": 0.7, "film's_largest_move_Å": 0.8}, {"top_eV": 2.9, "neighbours_at_the_top_Å": "H 1.63, N 2.01, Si 2.88", "next_site_eV": 2.59, "neighbours_there_Å": "H 1.64, N 2.01, N 2.27, N 2.36", "guest_moves_Å": 4.6, "film's_largest_move_Å": 1.8, "lesser_sites_passed": 2}, {"top_eV": 2.87, "neighbours_at_the_top_Å": "H 1.66, N 2.20, N 2.26", "next_site_eV": 1.53, "neighbours_there_Å": "N 2.04, N 2.08, N 2.09, Si 2.50", "guest_moves_Å": 2.3, "film's_largest_move_Å": 1.9}, {"top_eV": 2.84, "neighbours_at_the_top_Å": "N 1.78, N 2.00, Si 2.12", "next_site_eV": 2.55, "neighbours_there_Å": "N 1.92, Si 2.12, N 2.26, C 2.28, N 2.29, Si 2.50, Si 2.52, Si 2.70", "guest_moves_Å": 1.8, "film's_largest_move_Å": 1.6, "lesser_sites_passed": 2}], "film's_bonds_changed_at_the_end": {"broken": {"Si–N": 1, "Si–C": 1}, "made": {"Si–N": 3, "Si–C": 1}}, "lasting_change_in_the_film_eV": -0.54}}}, "doubts": ["Some of these results are doubtful; see the notes after them."], "notes_on_the_results": {"doubts": ["At the lowest site in cell 1, the guest binds to or undoes a flaw of the cell's own (C with 5 bonds, N with 2 bonds), which may hold some of the charge, and may be rarer in a real film.", "At the highest top in cell 2, in r²SCAN, r²SCAN+rVV10, PBEsol, HSE06 and DD-PBE0, much of the spin lies in the film, away from the guest.", "At the highest top in cell 2, the state in r²SCAN, r²SCAN+rVV10, HSE06 and DD-PBE0 has a moment of about 3 μB, but the structure was found with 1.", "At the lowest site in cell 2, the guest binds to or undoes a flaw of the cell's own (N with 4 bonds, Si with 5 bonds), which may hold some of the charge, and may be rarer in a real film."]}, "run_times": ["further relaxations at one charge, in r²SCAN at the searches' cutoff, in our DFT code, 2 runs (133 atoms): 180 to 182 s each on one H100.", "a stretch of the search for hops, in r²SCAN at the searches' cutoff, in our DFT code, 7 runs (133 atoms): 1,035 to 4,263 s each on one H100.", "searches for saddles and their ends with a learned potential, and not DFT, 4 runs (133 atoms): 419 to 894 s each on one shared H100.", "saddles from proposed paths, in r²SCAN at the searches' cutoff, in our DFT code, 2 runs (133 atoms): 490 to 553 s each on one H100.", "bands that could complete a lower chain, in r²SCAN at the searches' cutoff, in our DFT code, 2 runs (133 atoms): 107 to 223 s each on one H100.", "single points in r²SCAN, with the search for lower states, in our DFT code, 8 runs (132 to 133 atoms): 51 to 743 s each on 8 vCPUs (AMD EPYC 9755, Intel Xeon, Intel Xeon 6975P-C).", "single points in r²SCAN, then r²SCAN+rVV10, then PBEsol, with the search for lower states, in our DFT code, 6 runs (133 atoms): 167 to 482 s each on 8 vCPUs (AMD EPYC 9755, Intel Xeon).", "single points in HSE06, then DD-PBE0, with the search for lower states, in our DFT code, 6 runs (133 atoms): 29 to 52 s each on one H100.", "relaxations of the film with the guest taken out, in r²SCAN at the searches' cutoff, in our DFT code, 2 runs (132 atoms): 210 to 258 s each on 4 vCPUs (AMD EPYC 9755)."]}